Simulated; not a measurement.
{"title": "The residual resistivity of W (bcc) with Ta on sites of W, 6.0 for each 100 of all its sites", "composition, at.%": {"W": 94.0, "Ta": 6.0}, "the perfect crystal": "W (bcc), Im-3m (229)", "series": ["The residual resistivity of W (bcc) with Ta on sites of W", "The residual resistivity of W (bcc) with defects, about 6 for each 100 of all the crystal's sites", "The residual resistivity of metals with Ta on sites of the host, about 6 for each 100 of all the crystal's sites"], "method": "The Kubo–Greenwood formula, summed by our own script on the levels and velocities of plane-wave PAW DFT in VASP 6.6.1, in r²SCAN, PBEsol and LDA, all on structures that PBEsol relaxed at 400 eV on 2×2×2 k-points. Each method has one self-consistent run on each cell, on 8 other inequivalent k-points, at 400 eV, with a Gaussian smearing of 0.1 eV and the PBE PAW datasets Ta and W. The runs have no spin, and no moments were tried. A periodic cell conducts perfectly by itself, so each one's conductivity, as a mean over directions, was summed with an added scattering rate η of 0.1 to 0.5 eV (a Lorentzian's half width), and fitted to 1/(ρ + aη) + cη. The result is the cells' mean ρ, and the extrapolation is our own. The atoms are at rest, so it leaves out phonons, as well as grain boundaries, surfaces, spin–orbit coupling and localisation beyond the cell.", "structures found by": "Three supercells of different shapes each had 200 W sites. In each, 12 random W atoms were replaced by Ta. Each cell was shaken and relaxed on the learned potential PET-MAD, and PBEsol then relaxed its atoms and its cell. The disorder is frozen in, and wasn't annealed. We didn't calculate whether the crystal would hold so much, or would hold it in this form, so a real film may instead have other defects, clusters or a second phase.", "our tests": "We compared about 680 of our results with about 3 defects for each 100 sites, in PBEsol, with the dilute limit by another method and program, which they needn't match exactly. In hosts with ample carriers, about 530 defects with no spin gave a median of 0.99 times that limit, with four fifths between 0.78 and 1.22 times, and all between 0.3 and 2.5. Another 70 weak scatterers, whose limit is under 5 µΩ·cm, gave 0.8 to 2.3 times, and 34 that were run with spin 0.2 to 1.9. In semimetals and other hosts with few carriers, 46 gave 0.1 to 3.3 times. That leaves out the cases that we call unresolved and ten whose guests lay in another place, and no larger amount was compared. The functionals share these errors, so their spread is no bound on them.", "lab check": "This method narrowly passed its lab check on crystals. r²SCAN (or PBEsol, for three with moments) was off by a factor of 1.32 on average, where our limit for passing is 1.35, against the measured residual resistivities of 21 crystals with 2 to 26% of vacancies or solutes. It gave 0.6 to 1.3 times the measured value, but 3.5 times for one nitride whose perfect crystal is unstable. It put in the right order all ten pairs that differ only in amount, and whose measured values differ by over 20%. None had interstitials or exchanged atoms, and none was of NiAl, TiN, Ru, Mo, Rh or Ir.", "doubts": ["Spin–orbit coupling, which these values lack, raised the resistivity of a lone defect of their sort by 30% in our other runs.", "Some of these results are doubtful; see the notes after them."], "results": {"r²SCAN": {"the residual resistivity, in µΩ·cm": 1.8, "the same from each cell alone, µΩ·cm": [1.9, 1.6, 2.0], "the same from η of 0.2 to 0.6 eV, µΩ·cm": 2.4, "the same for the perfect crystal, which should give zero, µΩ·cm": 0.1, "states at the Fermi level, per eV and atom": 0.38, "the perfect crystal's states there": 0.4}, "PBEsol": {"the residual resistivity, in µΩ·cm": 1.8, "the same from each cell alone, µΩ·cm": [1.8, 1.7, 2.1], "the same from η of 0.2 to 0.6 eV, µΩ·cm": 2.4, "the same for the perfect crystal, which should give zero, µΩ·cm": 0.1, "states at the Fermi level, per eV and atom": 0.42, "the perfect crystal's states there": 0.44}, "LDA": {"the residual resistivity, in µΩ·cm": 1.8, "the same from each cell alone, µΩ·cm": [1.7, 1.5, 2.2], "the same from η of 0.2 to 0.6 eV, µΩ·cm": 2.4, "the same for the perfect crystal, which should give zero, µΩ·cm": 0.1, "states at the Fermi level, per eV and atom": 0.42, "the perfect crystal's states there": 0.45}}, "the methods' range, as % of their mean": 0, "the resistivity over the number of defects for each 100 of all the sites, µΩ·cm": {"r²SCAN": 0.3, "PBEsol": 0.3, "LDA": 0.3}, "each element's rough share of the states at the Fermi level within the atoms' spheres, in r²SCAN, %": {"W": 94, "Ta": 6}, "the relaxed cells, in PBEsol": {"density, g/cm³": 19.5, "the perfect crystal's density, g/cm³": 19.7, "swelling over the perfect crystal with as many sites, % by volume (unsure by 0.5 points or more)": 0.5, "the largest principal strain of any cell against the perfect crystal, at equal volumes, % (unsure by up to 2 points)": 0.1, "rms move of the atoms from their sites, Å": 0.01, "shortest and typical distance from an atom of the first element to the nearest of the second, Å": {"Ta–Ta": [2.75, 3.24], "Ta–W": [2.71, 2.73], "W–W": [2.69, 2.71]}}, "the first cell": {"vectors, Å": [[-3.144, -6.298, -12.601], [3.144, -12.591, 6.298], [-14.173, -1.576, 4.732]], "atoms, Å": [["Ta", -4.72, -17.31, -4.72], ["Ta", -7.88, -17.32, 1.57], ["Ta", -1.59, -14.18, -1.59], ["Ta", 0.01, -12.59, 0.0], ["Ta", -9.45, -9.45, 0.0], ["Ta", -9.45, -6.3, 0.0], ["Ta", -9.45, -12.59, 6.3], ["Ta", -1.58, -4.72, -1.58], ["Ta", 0.0, -9.44, 3.15], ["Ta", -4.73, -7.87, 4.73], ["Ta", -1.58, -4.72, 1.58], ["Ta", -11.02, -4.72, 4.73], ["W", -9.45, -18.89, -3.15], ["W", -7.87, -17.32, -4.72], ["W", -6.3, -15.74, -6.3], ["W", -6.31, -18.9, -3.14], ["W", -3.14, -15.73, -6.31], ["W", -1.56, -14.16, -7.87], ["W", -1.57, -17.32, -4.72], ["W", -14.16, -14.17, -4.72], ["W", -12.59, -12.6, -6.28], ["W", -14.17, -17.31, -1.57], ["W", -12.59, -15.74, -3.14], ["W", -11.02, -14.16, -4.72], ["W", -9.45, -12.58, -6.29], ["W", -7.87, -11.02, -7.87], ["W", -6.31, -9.44, -9.44], ["W", -4.72, -7.87, -11.02], ["W", -12.6, -18.89, 0.01], ["W", -11.03, -17.31, -1.57], ["W", -9.45, -15.74, -3.15], ["W", -7.88, -14.16, -4.72], ["W", -6.29, -12.58, -6.29], ["W", -4.72, -11.01, -7.87], ["W", -3.14, -9.44, -9.43], ["W", -7.88, -17.32, -1.57], ["W", -6.31, -15.73, -3.14], ["W", -4.72, -14.16, -4.72], ["W", -3.14, -12.59, -6.3], ["W", -1.57, -11.02, -7.87], ["W", -4.73, -17.32, -1.57], ["W", -3.15, -15.74, -3.15], ["W", -1.57, -14.16, -4.73], ["W", 0.01, -15.75, -3.16], ["W", -15.75, -9.43, -6.28], ["W", -14.17, -7.87, -7.87], ["W", -14.17, -11.02, -4.72], ["W", -12.59, -9.44, -6.29], ["W", -11.02, -7.87, -7.87], ["W", -14.17, -14.17, -1.57], ["W", -12.6, -12.59, -3.14], ["W", -11.02, -11.02, -4.72], ["W", -9.44, -9.45, -6.3], ["W", -7.87, -7.87, -7.87], ["W", -6.29, -6.31, -9.44], ["W", -12.6, -15.74, 0.0], ["W", -11.02, -14.17, -1.57], ["W", -9.45, -12.6, -3.15], ["W", -7.87, -11.02, -4.72], ["W", -6.3, -9.44, -6.3], ["W", -4.72, -7.87, -7.87], ["W", -3.14, -6.3, -9.45], ["W", -11.02, -17.31, 1.58], ["W", -9.46, -15.73, -0.01], ["W", -7.88, -14.17, -1.58], ["W", -6.3, -12.59, -3.14], ["W", -4.72, -11.02, -4.72], ["W", -3.15, -9.44, -6.3], ["W", -1.57, -7.87, -7.87], ["W", -6.3, -15.73, -0.01], ["W", -4.73, -14.17, -1.57], ["W", -3.16, -12.58, -3.16], ["W", -1.57, -11.02, -4.73], ["W", -3.16, -15.75, 0.01], ["W", 0.01, -12.58, -3.17], ["W", 0.01, -15.75, 0.0], ["W", -14.17, -7.87, -4.72], ["W", -12.6, -6.31, -6.3], ["W", -14.17, -11.02, -1.57], ["W", -12.6, -9.45, -3.15], ["W", -11.02, -7.88, -4.73], ["W", -9.44, -6.31, -6.3], ["W", -12.6, -12.6, 0.0], ["W", -11.03, -11.03, -1.58], ["W", -9.45, -9.45, -3.15], ["W", -7.87, -7.87, -4.73], ["W", -6.29, -6.3, -6.3], ["W", -4.72, -4.73, -7.87], ["W", -12.59, -15.75, 3.14], ["W", -11.02, -14.17, 1.57], ["W", -9.45, -12.59, 0.0], ["W", -7.86, -11.03, -1.58], ["W", -6.3, -9.45, -3.15], ["W", -4.72, -7.87, -4.72], ["W", -3.15, -6.3, -6.3], ["W", -9.46, -15.74, 3.16], ["W", -7.87, -14.17, 1.57], ["W", -6.3, -12.59, 0.0], ["W", -4.73, -11.02, -1.58], ["W", -3.15, -9.44, -3.15], ["W", -1.58, -7.87, -4.73], ["W", -6.29, -15.73, 3.16], ["W", -4.73, -14.16, 1.58], ["W", -3.16, -12.58, 0.01], ["W", -1.58, -11.01, -1.59], ["W", -14.17, -11.02, 1.58], ["W", -1.59, -14.18, 1.58], ["W", 1.58, -14.18, 1.58], ["W", -15.74, -6.3, -3.14], ["W", -14.18, -7.87, -1.57], ["W", -12.61, -6.31, -3.14], ["W", -12.6, -9.45, 0.0], ["W", -11.04, -7.88, -1.59], ["W", -9.44, -6.3, -3.14], ["W", -7.87, -4.72, -4.73], ["W", -12.59, -12.58, 3.14], ["W", -11.03, -11.03, 1.58], ["W", -7.86, -7.87, -1.59], ["W", -6.3, -6.3, -3.15], ["W", -4.72, -4.73, -4.72], ["W", -11.03, -14.18, 4.72], ["W", -9.45, -12.59, 3.15], ["W", -7.87, -11.03, 1.58], ["W", -6.3, -9.45, 0.0], ["W", -4.72, -7.87, -1.58], ["W", -3.16, -6.31, -3.16], ["W", -1.58, -4.73, -4.73], ["W", -9.45, -15.74, 6.3], ["W", -7.86, -14.17, 4.72], ["W", -6.3, -12.59, 3.15], ["W", -4.73, -11.02, 1.57], ["W", -3.15, -9.44, -0.01], ["W", -1.57, -7.87, -1.58], ["W", -4.73, -14.16, 4.73], ["W", -3.16, -12.6, 3.15], ["W", -1.6, -11.02, 1.58], ["W", 0.0, -9.44, 0.0], ["W", -1.58, -14.17, 4.73], ["W", -0.01, -12.59, 3.15], ["W", -12.58, -12.59, 6.3], ["W", -14.17, -4.73, -1.57], ["W", -14.17, -7.88, 1.57], ["W", -12.6, -6.3, 0.0], ["W", -11.03, -4.71, -1.58], ["W", -12.6, -9.45, 3.15], ["W", -11.04, -7.88, 1.59], ["W", -7.86, -4.71, -1.58], ["W", -6.3, -3.15, -3.14], ["W", -11.03, -11.01, 4.72], ["W", -9.45, -9.45, 3.16], ["W", -7.86, -7.87, 1.59], ["W", -6.3, -6.29, 0.0], ["W", -4.73, -4.72, -1.58], ["W", -3.16, -3.14, -3.16], ["W", -11.03, -14.18, 7.89], ["W", -7.87, -11.01, 4.72], ["W", -6.31, -9.45, 3.15], ["W", -4.72, -7.87, 1.57], ["W", -3.17, -6.31, 0.0], ["W", -7.87, -14.17, 7.89], ["W", -6.3, -12.59, 6.3], ["W", -4.73, -11.02, 4.72], ["W", -3.15, -9.46, 3.14], ["W", -1.58, -7.86, 1.57], ["W", 0.01, -6.31, 0.0], ["W", -3.16, -12.6, 6.29], ["W", -1.59, -11.03, 4.74], ["W", 0.0, -12.6, 6.3], ["W", 1.58, -11.02, 4.74], ["W", -14.17, -4.72, 1.57], ["W", -12.6, -6.31, 3.15], ["W", -11.03, -4.71, 1.59], ["W", -9.45, -3.15, 0.0], ["W", -12.59, -9.43, 6.3], ["W", -11.02, -7.87, 4.73], ["W", -9.44, -6.3, 3.15], ["W", -7.86, -4.71, 1.59], ["W", -6.3, -3.15, 0.0], ["W", -11.03, -11.01, 7.89], ["W", -9.45, -9.44, 6.31], ["W", -7.87, -7.87, 4.73], ["W", -6.31, -6.29, 3.15], ["W", -4.73, -4.72, 1.58], ["W", -3.17, -3.13, 0.0], ["W", -1.58, -1.57, -1.57], ["W", -9.45, -12.59, 9.46], ["W", -7.87, -11.01, 7.89], ["W", -6.31, -9.45, 6.31], ["W", -3.15, -6.29, 3.16], ["W", 0.01, -3.13, 0.0], ["W", -1.58, -7.86, 4.74], ["W", 0.01, -6.3, 3.16], ["W", -12.6, -3.14, 3.15], ["W", -12.6, -6.3, 6.32], ["W", -9.44, -3.14, 3.15], ["W", -7.87, -1.58, 1.58], ["W", -7.87, -4.72, 4.73], ["W", -6.3, -3.15, 3.15], ["W", -4.73, -1.57, 1.58], ["W", 0.0, -18.88, -6.3]]}, "notes_on_the_results": {"doubts": ["In r²SCAN, PBEsol and LDA a higher range of η moves the value by over 20%."]}, "run_times": ["relaxations with the learned potential PET-MAD, and not DFT, 4 runs (200 atoms): 24 to 28 s each on 4 vCPUs (AMD EPYC).", "PBEsol relaxation, in VASP, 4 runs (200 atoms): 775 to 1,382 s each on 32 vCPUs (AMD EPYC).", "r²SCAN single point with optical matrix elements, in VASP, 6 runs (200 atoms): 2,029 to 3,758 s each on 32 vCPUs (AMD EPYC, Intel Xeon).", "PBEsol single point with optical matrix elements, in VASP, 6 runs (200 atoms): 1,295 to 2,082 s each on 32 vCPUs (AMD EPYC, Intel Xeon).", "LDA single point with optical matrix elements, in VASP, 6 runs (200 atoms): 1,051 to 2,097 s each on 32 vCPUs (AMD EPYC, Intel Xeon)."]}